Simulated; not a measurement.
{"formula": "Y3Co8Ga", "space_group": "R3m", "property": "orbital make-up of the electronic states", "method": {"name": "r²SCAN, with Löwdin's projections of the states", "program": "our DFT code", "known_error": "In our tests on 61 crystals, our DFT code and VASP agreed within 0.05 eV on a centre and 1 point on a share nine times in ten, but another choice of orbitals often changes a share by 10 to 60% of itself, and typically moves a centre by 0.1 eV, or by 0.3 for an early metal's d and 0.7 for a metal's p."}, "notes": ["Our DFT code projects the states on free atoms' orbitals, made orthogonal by Löwdin's method, and our own script averages over energy, so counts and shares are approximate.", "A shell's centre is the mean energy of the middle 80% of its filled states, over all its element's atoms, and its marks are the means around their 10% and 90% points. Its count includes its share of the bonds, so a formally empty shell has one too.", "Energies are from the Fermi level, and states are counted down to −12 eV, or −17 for Y 4d, Ga 4s and Ga 4p. A shell may have gaps between its marks, so its centre is a mean and needn't be a level. Weight in a distant band can pull a mark far out, and the centre too.", "Densities of states are of both spins, and are converged to about 5%, except beside narrow peaks and in dips. Those at the Fermi level are averaged over about 0.1 eV, so beside a steep edge they take in its tail.", "The rest of the states lies in shells that aren't named, such as most elements' outer s, or in no orbital, as between the atoms. Most metals' empty p shells aren't projected on, so their neighbours' counts and shares take in part of that weight.", "The d shell of Y is wide enough to take in part of the neighbours' states, so its weight in the filled states and at the Fermi level can be too high.", "The remaining notes are on the crystal's structure and ground state.", "r²SCAN puts the magnetic metals Cr, Fe and Co too low in energy beside many of their compounds, so one that has been made can seem unstable, most of all where that element is among its competing phases.", "r²SCAN can give a metal moments that are too large, or that the real one lacks, and can choose the wrong order."], "values": {"filled_shells": {"Y 4d": {"electrons_per_atom": 2.4, "centre_eV": -2.54, "lower_mark_eV": -5.0, "upper_mark_eV": -0.6}, "Co 3d": {"electrons_per_atom": 7.8, "centre_eV": -2.45, "lower_mark_eV": -4.0, "upper_mark_eV": -0.8}, "Ga 4s": {"electrons_per_atom": 1.3, "centre_eV": -6.85, "lower_mark_eV": -8.4, "upper_mark_eV": -2.4}, "Ga 4p": {"electrons_per_atom": 2.6, "centre_eV": -3.12, "lower_mark_eV": -5.7, "upper_mark_eV": -0.5}}, "states_at_the_fermi_level_per_eV_per_atom": 0.92, "mean_states_per_eV_per_atom_in_ranges_from_the_fermi_level": {"−1.5 to 0 eV": 0.99, "−0.3 to 0 eV": 0.92, "0 to 0.3 eV": 0.83, "0 to 1.5 eV": 0.88}, "shares_at_the_fermi_level_percent": {"Co 3d": 74, "Y 4d": 11, "Ga 4p": 5, "the rest": 9}, "states_at_the_fermi_level_per_eV_per_atom_of_its_element": {"Y 4d": 0.42, "Co 3d": 1.02, "Ga 4s": 0.031, "Ga 4p": 0.58}}, "structure": {"cell": {"a": 5.026, "c": 24.379}, "sites": [["Y", "3a", 0, 0, 0], ["Y", "3a", 0, 0, 0.1288], ["Y", "3a", 0, 0, 0.5106], ["Co", "3a", 0, 0, 0.3135], ["Co", "3a", 0, 0, 0.8153], ["Co", "9b", 0.1616, 0.8384, 0.9013], ["Co", "9b", 0.1672, 0.8328, 0.3968], ["Ga", "3a", 0, 0, 0.6333]], "relaxed_in": "r²SCAN", "starting_structure": "a calculated one from the Alexandria database"}, "ground_state": {"method": "r²SCAN", "program": "our DFT code", "energy_above_hull_meV_per_atom": 114, "magnetic_order": "ferromagnetic"}, "notes_on_the_results": {"notes": ["Within 1.5 eV of the Fermi level the density of states, per eV and atom and averaged over about 0.1 eV, is highest (1.61) at −1.45 eV. Within 1.5 eV of the Fermi level it is lowest (0.59) at +0.50 eV."]}, "run_times": {"this_property": ["Our DFT code, r²SCAN single point with density of states (12 atoms, 8×8×8 k-mesh, 15×15×15 k-mesh for the density of states, spin-polarised): 1.8 min on 16 vCPUs (AMD EPYC)."]}}